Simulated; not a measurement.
{"formula": "SrScPO", "space_group": "Pmc2_1", "property": "effective masses", "method": {"name": "r²SCAN without spin–orbit coupling or phonons, as the bare bands' conductivity masses, averaged over each edge's carriers at 300 K", "program": "The DFT code and BoltzTraP2 26.3.1", "known_error": "In our tests against HSE06 with spin–orbit coupling, r²SCAN's mean masses were 8% off for the electrons of 12 semiconductors and 13% off for the holes of nine, which were mostly too light."}, "notes": ["A carrier's mass is the harmonic mean over directions.", "The distance to the next band is the least at one k-point, among the states within 0.1 eV of the edge.", "Coordinates of k are in the reciprocal axes of the conventional cell.", "The remaining notes are on the crystal's structure and ground state.", "The gap in r²SCAN is typically 20 to 30% too narrow, by our tests."], "structure": {"cell": {"a": 4.506, "b": 6.892, "c": 6.12}, "sites": [["Sr", "2a", 0, 0.2145, 0], ["Sc", "2b", 0.5, 0.3797, 0.4102], ["P", "2a", 0, 0.231, 0.5066], ["O", "2b", 0.5, 0.3726, 0.0792]], "relaxed_in": "r²SCAN", "starting_structure": "a calculated one from the Open Quantum Materials Database"}, "values": {"electron_mass_mₑ": 1.1, "electron_masses_by_direction_mₑ": {"along c": 0.64, "along a": 1.4, "along b": 2.3}, "electron_density_of_states_mass_mₑ": 1.2, "effective_density_of_conduction_states_at_300_K_per_cm3": 3.4e+19, "conduction_bottom_at": "zone-boundary point k = (0.5, 0.5, 0)", "distance_to_the_next_conduction_band_eV": 0.1, "hole_mass_mₑ": 0.7, "hole_masses_by_direction_mₑ": {"along b": 0.56, "along a": 0.78, "along c": 0.82}, "hole_density_of_states_mass_mₑ": 0.66, "effective_density_of_valence_states_at_300_K_per_cm3": 1.4e+19, "valence_top_at": "zone-boundary point k = (0.5, 0, 0)", "distance_to_the_next_valence_band_eV": 0.16}, "ground_state": {"method": "r²SCAN", "program": "dft", "energy_above_hull_meV_per_atom": 105, "magnetic_order": "none"}, "run_times": {"this_property": ["r²SCAN single point with band energies, 2 runs (8 atoms, 48 k-points): 8 s (bands at 9 k-points) and 14 s (bands at 60 k-points) on 4 vCPUs (AMD EPYC).", "r²SCAN single point with band energies, 4 runs (8 atoms, 48 k-points): from 8 s (bands at 187 k-points) to 11 s (bands at 320 k-points) on 16 vCPUs (AMD EPYC), summing to 39 s.", "BoltzTraP2, band interpolation and Boltzmann transport (8 atoms, 6 bands, 475 irreducible k-points): 17 s on 4 vCPUs (Intel Xeon).", "Together these used 13 vCPU-minutes."]}}